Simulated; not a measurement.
{"formula": "Tl2TbDyS4", "space_group": "P2/m", "property": "refractive index and optical absorption", "method": {"name": "r²SCAN+rVV10 by independent particles, moved to HSE06's gap, without excitons, local fields, phonons or spin–orbit coupling", "program": "our DFT code", "known_error": "We have no test with 4f electrons held in the core, and in our tests on 54 other crystals with direct gaps over 1.2 eV, it missed the refractive index measured below the gap by 3% on average."}, "notes": ["If p, d or f levels of Tl form a band edge, spin–orbit coupling mixes them, which can brighten a weak or forbidden transition, though not one that parity forbids, and can shrink the spread between polarisations. The 4f electrons of Tb and Dy are held in the core, so every transition from or to them is missing, and the real crystal can absorb light below these onsets.", "Spin–orbit coupling, which is left out, narrows the band gap by an estimated 0.12 eV, but hardly changes the least direct one.", "The onsets share the error of HSE06's gap. In our tests on six semiconductors with 4f electrons in the core, HSE06's gap was narrower than the measured one, mostly an edge of absorption, by 0.35 eV on average and by up to 0.6.", "Coordinates of k are in the reciprocal axes of the conventional cell.", "The remaining notes are on the crystal's structure and ground state.", "Tb and Dy are calculated as trivalent, with their 4f electrons held in the core, so those moments and levels are left out. Their PAW files are pslibrary's, regenerated with an added f projector that was set by agreement with VASP.", "The gap in r²SCAN+rVV10 is typically 20 to 30% too narrow, by our tests.", "With spin–orbit coupling a gap in r²SCAN+rVV10 is usually too narrow, so it needn't be nearer the real one than the gap without.", "The ground state's values with spin–orbit coupling are our DFT code's without it, plus the changes that VASP finds in r²SCAN, since our DFT code can't add it with our PAW files that hold 4f electrons in the core."], "caution": "The crystal's structure or ground state is in some doubt; see the notes after the results.", "structure": {"cell": {"a": 6.919, "b": 3.995, "c": 7.805, "beta": 107.19}, "sites": [["Tl", "1a", 0, 0, 0], ["Tl", "1e", 0.5, 0.5, 0], ["Tb", "1f", 0, 0.5, 0.5], ["Dy", "1g", 0.5, 0, 0.5], ["S", "2m", 0.2348, 0, 0.7007], ["S", "2n", 0.2678, 0.5, 0.2998]], "relaxed_in": "r²SCAN+rVV10", "starting_structure": "a calculated one from the Alexandria database"}, "values": {"refractive_index_at_long_wavelengths": 2.58, "electronic_permittivity": 6.68, "refractive_index_at_589_nm": 2.76, "refractive_index_at_589_nm_by_polarisation": {"along b": 2.73, "along a": 2.73, "perpendicular to the ab plane": 2.82}, "birefringence_at_long_wavelengths": 0.074, "birefringence_at_589_nm": 0.092, "abbe_number": null, "onset_of_direct_absorption_at_1_per_μm_eV": 3.23, "onset_above_band_gap_eV": 1.17, "onset_of_direct_absorption_at_10_per_μm_eV": 3.73, "direct_absorption_at_589_nm_per_μm": 0, "efficiency_of_an_ideal_solar_cell_0.5_μm_thick_by_direct_absorption_percent": 1.6}, "ground_state": {"method": "r²SCAN+rVV10", "program": "our DFT code", "energy_above_hull_meV_per_atom": 0, "magnetic_order_without_4f_moments": "none"}, "notes_on_the_results": {"notes": ["Every transition is moved up by 0.44 eV, which makes the least direct gap 2.34 eV, as in HSE06. The band gap in HSE06 is 2.06 eV, and without phonons nothing is absorbed between the two.", "The transition across r²SCAN+rVV10's least direct gap, at the zone-boundary point k = (0, 0, 0.5), is forbidden or nearly so: its Kane energy 2|p|²/m is under 0.01 eV. The first transition at that point whose mean Kane energy is 1 eV or more lies 0.87 eV higher.", "Direct absorption that is under 1 per μm, but can still matter in a thick piece, begins at the least direct gap of 2.34 eV.", "Some polarisation reaches 1 per μm at 3.20 eV, and at 3.31 eV all of them do, a spread of 0.10 eV. The first polarisation lies perpendicular to the ab plane and the last along a, 89° apart.", "Up to 9 eV, the mean ε₂, smoothed by 0.1 eV, has peaks of 15 at 4.6 eV and 3.7 at 8.0 eV.", "The mean index rises by 0.1501 from 656 to 486 nm, for an Abbe number of 11.7, which doesn't count, since the crystal absorbs at or near those wavelengths.", "Sunlight (AM1.5G) offers 13.2 mA/cm² above the band gap of 2.06 eV, of which a film 500 nm thick on a mirror, with no reflection at its front, absorbs 1.0 by direct transitions. With only the radiative loss of a perfect absorber with that gap, a film's efficiency would be 1.6%.", "The remaining notes are on the crystal's structure and ground state.", "The ground state's band edges weren't searched for again with spin–orbit coupling, so its gap with that may be too wide."]}, "run_times": {"this_property": ["Our DFT code, HSE06 single point with band energies (8 atoms, 50 k-points, bands at 3 k-points): 80 s on 16 vCPUs (Intel Xeon).", "Our DFT code, r²SCAN+rVV10 single point with independent-particle optics (8 atoms, 80 k-points, 84 bands, k·p interpolation between the k-points): 97 s on 4 vCPUs (Intel Xeon).", "Our DFT code, r²SCAN+rVV10 single point with independent-particle optics (8 atoms, 80 k-points, 1 k-point for the optics, 25 empty bands): 24 s on 4 vCPUs (Intel Xeon).", "Together these used 29 vCPU-minutes."]}}